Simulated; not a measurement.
{"material": "Ho on α-Ga₂O₃(11-20)", "family": "contacts to zinc oxide and gallium oxide", "design": {"semiconductor": "alpha-Ga2O3", "face": "(11-20)", "contact": "Ho"}, "name": "Ho on α-Ga₂O₃(11-20)", "semiconductor": "alpha-Ga2O3", "semiconductor_face": "(11-20)", "contact": "Ho", "contact_structure": "hcp", "contact_space_group": "P6_3/mmc", "spin": "none, so any magnetic order is left out", "terminating_element": null, "segregated_element": null, "method": "Periodic cells of alternating semiconductor and contact, each with two interfaces and its own orientation of the contact, which takes the strain. The learned potential PET-MAD chose each cell's endings and arrangement. Our DFT code then relaxed all but the semiconductor's middle in r²SCAN (PAW, 480 eV). A barrier joins r²SCAN's Fermi level to the bulk's HSE06 band edges through the electrostatic potential in that middle, with spin–orbit coupling in the valence edge. It and the interface energy are means of the cell's two interfaces. The interface energy is against the bulk semiconductor and the strained contact, whose strain energy is the learned potential's, at the chemical potentials given, which are in the middle of any range that is left free, and against the pure element for any added atoms. That with no reservoir has each cell at the potentials that favour it least, of those that the two crystals allow. A relaxation has settled once its forces are under 0.12 eV/Å and the next step promises under 0.03 eV, or once they are under 0.35 eV/Å and two steps have gained under 0.03 eV.", "check_against_measurements": {"summary": "This method failed its comparison with measurements on such contacts. Against published electron barriers of 28 contacts on ZnO and β-Ga₂O₃, it was 0.57 eV off (root mean square), and 0.28 eV too low on average. The difference between two contacts was 0.75 eV off, which is worse than the 0.25 eV of predicting none, as it makes barriers vary with the metal far more than measured ones do. Compounds and interface energies are unchecked. That comparison came before the search was made to favour stoichiometric faces, and a rerun of most of its cases was still worse than predicting none. The calculated gaps of ZnO and β-Ga₂O₃ are only 2.50 and 4.19 eV, against a measured 3.35 (as quoted in Allen's thesis, University of Canterbury, 2008) and 4.88 (as quoted by Mock et al., Physical Review B 96, 245205, 2017), so hole barriers are probably too low. So these values are this method's, and aren't known to be a real contact's.", "properties": {}}, "known_limit": "Where our DFT code holds a lanthanide's 4f shell in the core, it uses pslibrary's PAW files with an added f projector. That projector was set by agreement with VASP, so a repeat in VASP isn't wholly independent.", "notes": ["the 4f electrons of Ho are held in the core, as for a trivalent atom", "every interface is clean and at 0 K; the search lets the outer 3 to 4 Å of each crystal mix, which for a reactive metal can take up most or all of the contact, as that may be only 11 Å thick", "the search is short and can miss the lowest arrangement, and the barriers have no image lowering or band bending", "the k-mesh is shifted to leave out the zone's centre, so states at a band's very edge aren't sampled; a negative barrier means that the Fermi level lies in the band, and its size is rough", "VASP supplied the band edges' small steps from the k-mesh to the true extrema, and the spin–orbit shift", "the learned potential was given Y in place of Ho", "in choosing the cells, any more or less O than a stoichiometric face has was priced at whichever end of the semiconductor's range of chemical potentials favours it least"], "caution": "Some of these results are doubtful; see the notes after them.", "electron_barrier_eV": 0.65, "hole_barrier_eV": 3.97, "hse06_band_gap_eV": 4.62, "interface_energy_J_per_m2": -8.7, "interface_energy_with_no_reservoir_J_per_m2": -6.2, "values_are": "means over the cells", "cells_without_a_result": 0, "barrier_standard_error_eV": 0.27, "barrier_standard_error_is": "from the 0.27 eV by which such a contact's cells usually scatter", "chemical_potentials_against_the_elements_eV": {"Ga": -2.59, "O": -1.72, "Ho": 0.0}, "cells": [{"contact_face": "(10-10)", "contact_strains_percent": [3.5, -6.9], "area_angstrom2": 38.7, "formula": "Ga32Ho21O55", "electron_barrier_eV": 0.65, "hole_barrier_eV": 3.97, "interface_energy_J_per_m2": -8.7, "depth_of_the_deepest_atom_whose_bonding_differs_from_the_bulks_angstrom": 4.2, "k_mesh": [6, 4, 1], "largest_force_eV_per_angstrom": 0.115, "relaxation_settled": true, "thickest_mixed_layer_angstrom": 3.8, "contact_atoms": 21, "contact_atoms_over_3.6_angstrom_from_the_semiconductors": 7, "structure_from_the_learned_potential": {"lattice_angstrom": [[5.325, 0.0, 0.0], [0.659, 7.264, 0.0], [-2.372, 3.449, 39.269]], "species": ["Ho", "Ho", "Ho", "Ho", "O", "Ho", "O", "Ho", "O", "O", "O", "Ho", "Ho", "Ga", "O", "Ga", "Ga", "Ga", "O", "O", "O", "O", "O", "O", "Ga", "Ga", "Ga", "Ga", "O", "O", "O", "O", "O", "O", "Ga", "Ga", "Ga", "Ga", "O", "O", "O", "O", "O", "O", "Ga", "Ga", "Ga", "Ga", "O", "O", "O", "O", "O", "O", "Ga", "Ga", "Ga", "Ga", "O", "O", "O", "O", "O", "O", "Ga", "Ga", "Ga", "Ga", "O", "O", "O", "O", "O", "O", "Ga", "Ga", "Ga", "Ga", "O", "O", "O", "O", "O", "O", "Ga", "Ga", "Ga", "Ga", "Ho", "O", "Ho", "O", "O", "Ho", "O", "Ho", "O", "O", "Ho", "O", "Ho", "Ho", "Ho", "Ho", "Ho", "Ho", "Ho", "Ho"], "cartesian_positions_angstrom": [[0.884, 2.08, -16.813], [1.16, 5.752, -16.601], [3.743, 5.288, -14.607], [3.618, 1.598, -14.453], [1.534, 5.497, -14.31], [0.945, 3.627, -13.141], [3.934, 6.89, -13.154], [0.987, 0.14, -13.087], [4.995, 1.781, -12.725], [2.281, 1.973, -12.716], [4.136, 4.244, -12.747], [3.652, 2.54, -11.177], [4.168, 5.962, -11.163], [1.518, 4.728, -10.568], [3.832, 0.605, -10.114], [1.963, 6.155, -8.651], [4.5, 0.977, -8.466], [0.875, 3.615, -8.393], [4.561, 2.8, -8.126], [0.925, 0.598, -8.055], [3.308, 5.432, -7.676], [0.658, 5.291, -7.314], [2.02, 2.947, -7.002], [3.536, 0.643, -6.957], [4.462, 6.088, -6.319], [1.626, 1.048, -6.258], [3.967, 2.571, -6.234], [2.096, 4.736, -6.139], [3.925, 4.308, -5.48], [2.428, 6.566, -5.46], [5.465, 1.804, -5.309], [2.818, 1.823, -4.755], [1.226, 4.335, -4.49], [5.109, 6.526, -4.55], [1.357, 2.582, -3.738], [4.298, 1.05, -3.738], [4.627, 4.682, -3.738], [1.687, 6.214, -3.738], [0.873, 0.713, -2.982], [4.781, 2.919, -2.982], [3.157, 5.448, -2.76], [5.819, 5.448, -2.225], [3.536, 0.713, -2.003], [2.119, 2.919, -2.003], [4.349, 6.214, -1.246], [1.965, 4.682, -1.246], [1.635, 1.05, -1.246], [4.019, 2.582, -1.246], [3.865, 4.345, -0.489], [2.449, 6.551, -0.489], [5.49, 1.816, -0.267], [2.827, 1.816, 0.267], [1.203, 4.345, 0.489], [5.111, 6.551, 0.489], [1.357, 2.582, 1.246], [4.298, 1.05, 1.246], [4.627, 4.682, 1.246], [1.687, 6.214, 1.246], [0.873, 0.713, 2.003], [4.781, 2.919, 2.003], [3.157, 5.448, 2.225], [0.494, 5.448, 2.76], [3.536, 0.713, 2.982], [2.119, 2.919, 2.982], [4.349, 6.214, 3.738], [1.965, 4.682, 3.738], [1.635, 1.05, 3.738], [4.019, 2.582, 3.738], [3.849, 4.362, 4.575], [2.445, 6.551, 4.48], [5.486, 1.811, 4.746], [2.82, 1.829, 5.283], [1.206, 4.36, 5.56], [5.061, 6.531, 5.542], [1.623, 6.185, 6.113], [4.316, 1.078, 6.181], [1.353, 2.56, 6.279], [4.556, 4.76, 6.347], [0.964, 0.66, 6.909], [4.759, 2.962, 6.978], [3.012, 5.576, 7.391], [5.704, 5.466, 7.989], [3.726, 0.73, 7.973], [2.068, 2.885, 8.103], [1.977, 0.138, 8.46], [1.902, 4.66, 8.657], [3.998, 2.591, 8.709], [5.353, 6.814, 9.396], [1.092, 2.222, 10.393], [2.021, 4.267, 10.455], [3.631, 3.807, 11.991], [2.396, 1.865, 12.027], [5.073, 2.158, 12.142], [3.785, 0.22, 12.349], [5.018, 5.353, 12.676], [1.132, 1.906, 13.881], [2.576, 3.834, 14.002], [2.873, 7.199, 14.04], [1.245, 5.64, 14.187], [4.878, 0.389, 14.258], [3.451, 0.139, 15.861], [3.584, 3.772, 16.003], [1.123, 5.451, 18.024], [0.871, 1.942, 17.959], [3.319, 0.078, 19.385], [3.644, 3.664, 19.448], [0.662, 0.079, 21.272], [0.984, 3.648, 21.299]]}, "structure_relaxed_in_r2scan": {"lattice_angstrom": [[5.325, 0.0, 0.0], [0.659, 7.264, 0.0], [-2.678, 3.569, 38.803]], "species": ["Ho", "Ho", "Ho", "Ho", "O", "Ho", "O", "Ho", "O", "O", "O", "Ho", "Ho", "Ga", "O", "Ga", "Ga", "Ga", "O", "O", "O", "O", "O", "O", "Ga", "Ga", "Ga", "Ga", "O", "O", "O", "O", "O", "O", "Ga", "Ga", "Ga", "Ga", "O", "O", "O", "O", "O", "O", "Ga", "Ga", "Ga", "Ga", "O", "O", "O", "O", "O", "O", "Ga", "Ga", "Ga", "Ga", "O", "O", "O", "O", "O", "O", "Ga", "Ga", "Ga", "Ga", "O", "O", "O", "O", "O", "O", "Ga", "Ga", "Ga", "Ga", "O", "O", "O", "O", "O", "O", "Ga", "Ga", "Ga", "Ga", "Ho", "O", "Ho", "O", "O", "Ho", "O", "Ho", "O", "O", "Ho", "O", "Ho", "Ho", "Ho", "Ho", "Ho", "Ho", "Ho", "Ho"], "cartesian_positions_angstrom": [[0.898, 1.798, -16.69], [1.188, 5.456, -16.481], [3.763, 5.278, -14.549], [3.61, 1.564, -14.417], [1.525, 5.428, -14.24], [0.938, 3.546, -13.212], [3.882, 6.853, -13.082], [0.999, 0.083, -13.125], [5.004, 1.72, -12.713], [2.269, 1.943, -12.674], [4.212, 4.208, -12.698], [3.659, 2.486, -11.211], [4.216, 5.904, -11.165], [1.58, 4.71, -10.583], [3.82, 0.582, -10.098], [1.969, 6.144, -8.681], [4.5, 0.969, -8.469], [0.879, 3.626, -8.429], [4.583, 2.784, -8.084], [0.926, 0.584, -8.043], [3.286, 5.433, -7.64], [0.645, 5.287, -7.28], [2.016, 2.94, -6.981], [3.542, 0.641, -6.94], [4.468, 6.085, -6.32], [1.627, 1.047, -6.27], [3.966, 2.575, -6.234], [2.092, 4.741, -6.143], [3.916, 4.306, -5.459], [2.426, 6.575, -5.439], [5.467, 1.806, -5.287], [2.821, 1.822, -4.735], [1.227, 4.339, -4.473], [5.105, 6.524, -4.529], [1.357, 2.582, -3.738], [4.298, 1.05, -3.738], [4.627, 4.682, -3.738], [1.687, 6.214, -3.738], [0.873, 0.713, -2.982], [4.781, 2.919, -2.982], [3.157, 5.448, -2.76], [5.819, 5.448, -2.225], [3.536, 0.713, -2.003], [2.119, 2.919, -2.003], [4.349, 6.214, -1.246], [1.965, 4.682, -1.246], [1.635, 1.05, -1.246], [4.019, 2.582, -1.246], [3.865, 4.345, -0.489], [2.449, 6.551, -0.489], [5.49, 1.816, -0.267], [2.827, 1.816, 0.267], [1.203, 4.345, 0.489], [5.111, 6.551, 0.489], [1.357, 2.582, 1.246], [4.298, 1.05, 1.246], [4.627, 4.682, 1.246], [1.687, 6.214, 1.246], [0.873, 0.713, 2.003], [4.781, 2.919, 2.003], [3.157, 5.448, 2.225], [0.494, 5.448, 2.76], [3.536, 0.713, 2.982], [2.119, 2.919, 2.982], [4.349, 6.214, 3.738], [1.965, 4.682, 3.738], [1.635, 1.05, 3.738], [4.019, 2.582, 3.738], [3.869, 4.352, 4.484], [2.464, 6.549, 4.467], [5.485, 1.801, 4.708], [2.838, 1.843, 5.284], [1.196, 4.332, 5.504], [5.144, 6.532, 5.484], [1.698, 6.178, 6.178], [4.357, 1.054, 6.183], [1.414, 2.588, 6.372], [4.637, 4.695, 6.224], [0.979, 0.696, 6.945], [4.827, 2.946, 6.973], [3.174, 5.428, 7.093], [5.958, 5.557, 7.951], [3.658, 0.772, 7.949], [2.095, 3.066, 8.168], [1.85, 0.29, 8.658], [2.286, 4.97, 8.768], [3.939, 2.597, 8.667], [5.05, 6.639, 9.27], [1.033, 2.514, 10.32], [1.983, 4.418, 10.59], [3.57, 3.853, 11.977], [2.32, 1.922, 11.92], [5.009, 2.212, 12.064], [3.717, 0.29, 12.201], [4.926, 5.429, 12.595], [1.07, 1.93, 13.728], [2.458, 3.856, 13.929], [2.795, 7.212, 13.862], [1.162, 5.689, 14.01], [4.806, 0.434, 14.107], [3.383, 0.136, 15.669], [3.384, 3.772, 15.911], [0.801, 5.273, 17.833], [0.608, 1.814, 17.766], [3.02, -0.074, 19.127], [3.367, 3.506, 19.209], [0.353, -0.073, 21.036], [0.7, 3.491, 21.009]]}}], "notes_on_the_results": {"notes": ["in cell 1 one or more of the contact's atoms have at least four O neighbours, as in their oxide, which the mixed layer's thickness can miss; the barrier is that of this reacted interface", "in cell 1 the two interfaces together hold much more O than the semiconductor's formula gives, as the search could add and remove atoms; a real contact with less O to draw on could have another barrier", "in its cell the two crystals have mixed, so the interface isn't abrupt: the barrier there is that of the mixed layer found, and not of the contact's own crystal and face, and the interface energy includes the heat of that reaction, as far as this thin cell and short search let it go", "the search could add or remove atoms at the chemical potentials given, as if from a reservoir, and the interface energy includes what that gained; had the two crystals been their only source, with pure elements left over, the same cells would give −6.20 J/m², or less if those elements reacted in turn"]}, "run_times": ["structure search with the learned potential PET-MAD (108 atoms): 672 s on 16 vCPUs (AMD EPYC).", "r²SCAN relaxation in our DFT code (108 atoms): 378 s on 16 vCPUs (AMD EPYC).", "r²SCAN single point in our DFT code (108 atoms): 834 s on 16 vCPUs (Intel Xeon)."]}